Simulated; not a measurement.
{"formula": "NpF3", "space_group": "P6_3/mmc", "property": "orbital make-up of the electronic states", "method": {"name": "r²SCAN+U (U = 1 eV on Np), with Löwdin's projections of the states", "program": "dft", "known_error": "We haven't tested it with a U on an f shell, and without a U another choice of orbitals often changes a share by 10 to 60% of itself, and typically moves a centre by 0.1 eV, or by 0.3 for an early metal's d and 0.7 for a metal's p."}, "notes": ["The DFT code projects the states on free atoms' orbitals, made orthogonal by Löwdin's method, and our own script averages over energy, so counts and shares are approximate.", "A shell's centre is the mean energy of the middle 80% of its filled states, over all its element's atoms, and its marks are the means around their 10% and 90% points. Its count includes its share of the bonds, so a formally empty shell has one too.", "What a shell has below the lowest energy that is counted, as in the 2s bands of N, O and F, is left out, so its count can be short.", "Energies are from the valence-band top, and states are counted down to −12 eV. A shell may have gaps between its marks, so its centre is a mean and needn't be a level. Weight in a distant band can pull a mark far out, and the centre too.", "The U lowers the filled states of the shell that it acts on and raises the empty ones, so these figures depend on its size.", "In reality the 5f states of Np are much changed by spin–orbit coupling and by correlation, which are left out, so their figures are only a rough guide.", "The shares of the highest filled and the lowest empty state are means over any states that are degenerate with them. Those within 0.3 eV can differ, since a flatter band nearby can outweigh that state.", "The rest of the states lies in shells that aren't named, such as most elements' outer s, or in no orbital, as between the atoms. Most metals' empty p shells aren't projected on, so their neighbours' counts and shares take in part of that weight.", "The d shell of Np is wide enough to take in part of the neighbours' states, so its weight in the filled states can be too high.", "The remaining notes are on the crystal's structure and ground state.", "A real form can lie above another if it is made at high pressure or temperature. DFT can also misrank two forms, as r²SCAN puts rutile above anatase, and hcp Co above bcc.", "The ground state's moments on neptunium are the spins alone, without the orbital moments that spin–orbit coupling brings. The real moments on neptunium, and their order, may be quite different, or they may vanish.", "With spin–orbit coupling a gap in r²SCAN+U is usually too narrow, so it needn't be nearer the real one than the gap without.", "r²SCAN+U can choose the wrong magnetic order, or give one to a crystal that really has none."], "caution": "The crystal's structure or ground state is in some doubt; see the notes after the results.", "values": {"filled_shells": {"Np 6d": {"electrons_per_atom": 0.9, "centre_eV": -6.61, "lower_mark_eV": -7.4, "upper_mark_eV": -5.1}, "Np 5f": {"electrons_per_atom": 4.2, "centre_eV": -0.2, "lower_mark_eV": -1.9, "upper_mark_eV": -0.1}, "F 2p": {"electrons_per_atom": 5.5, "centre_eV": -5.76, "lower_mark_eV": -7.2, "upper_mark_eV": -4.6}}, "shares_within_0.3_eV_of_the_valence_band_top_percent": {"Np 5f": 96, "F 2p": 3}, "shares_within_0.3_eV_of_the_conduction_band_bottom_percent": {"Np 5f": 96, "Np 6d": 2, "F 2p": 1, "the rest": 1}, "shares_of_the_highest_filled_state_percent": {"Np 5f": 95, "F 2p": 4}, "shares_of_the_lowest_empty_state_percent": {"Np 5f": 98, "Np 6d": 2}, "other_spins_edge_below_the_valence_band_top_eV": 4.13, "other_spins_edge_above_the_conduction_band_bottom_eV": 0.87, "top_and_bottom_have_opposite_spins": false}, "structure": {"cell": {"a": 4.136, "c": 7.281}, "sites": [["Np", "2c", "1/3", "2/3", 0.25], ["F", "2b", 0, 0, 0.25], ["F", "4f", "1/3", "2/3", 0.5799]], "relaxed_in": "r²SCAN+U (U = 1 eV on Np)", "starting_structure": "a calculated one from the Materials Project"}, "ground_state": {"method": "r²SCAN+U", "program": "dft", "energy_above_hull_meV_per_atom": 42, "magnetic_order": "ferromagnetic"}, "notes_on_the_results": {"notes": ["The remaining notes are on the crystal's structure and ground state.", "The crystal lies 42 meV per atom above another structure of this formula, one built by analogy in space group P6_3cm.", "An order of the f orbitals strains the crystal by up to 1.5% and shifts atoms by up to 0.04 Å, which is averaged out in the structure that is given.", "The electrons with a U may settle in several states, and this is the lowest that a search found in this cell. An order of f orbitals can distort a crystal far more here than it really does."]}, "run_times": {"this_property": ["r²SCAN+U single point with density of states (8 atoms, 196 k-points, 2,048-point k-mesh for the density of states, spin-polarised): 31 s on 16 vCPUs (AMD EPYC)."]}}